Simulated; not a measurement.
{"series": "Fe through openings in monolayer 1T-PtS₂", "what_changes": "the opening", "about": "These values are gathered from the members' own records, and the series may have further members that aren't given here. A pair of members is compared in the methods that have both. The methods disagree on it if two put it in opposite orders, each by more than any stated margin, and it's otherwise too close to tell if one is within that margin. Signs are counted likewise. A percentage is null where the mean size is within the margin. Agreement between methods doesn't show that they're right.", "quantities": [{"quantity": "the barrier for one neutral atom to pass through, from where it lands on the upper face (0 where it falls into the opening; a low one can hide a deep trap, as it leaves out the energy to get away), in eV", "methods_and_checks": ["Plane-wave PAW DFT in our DFT code, on a neutral, free-standing sheet. r²SCAN+rVV10 (in TaS₂ and NbS₂, rev-vdW-DF2) relaxed the minima and paths, which the learned potential PET-MAD-S 1.6 proposed, and the other functionals are single points at its structures. The barriers are unchecked, as we found no measured one for a metal's passage through a known opening. Against related measurements, mostly on supported sheets or bulk crystals, r²SCAN+rVV10 missed two of our marks. Taking a top under the free atom's energy plus 0.3 eV as passable, it gave 4 of 5 reported outcomes (3 of them inferred with DFT's help), but not the only one that was blocked, Au at bilayer silica. For K on graphene it gave a binding 46% (0.46 eV) stronger, and a height just over 7% lower, than those on graphite, against marks of 25% and 7%. It met our marks on 6 bond lengths in graphene's holes (1.2% off on average; 4 are EXAFS fits of N-doped carbon powders) and on adatoms' sites and magnetism (5 of 6 right, but not Co's site). The search can miss a lower path or minimum. A second one, with other random starts and twice the effort, moved 5 of 58 random cases' barriers by over 0.1 eV: one down by 0.4 eV (53%), and four up by 8 to 14%. Another learned potential led DFT to a barrier over 0.1 eV lower in 2 of 27 (by 4 to 5%), and to such a deeper minimum in 1 of 28 (by 7% of its binding). Cells about twice as large moved 10 barriers by 0.05 eV on average (1.5% of their mean, but 45% of the smallest), and their binding energies by up to 7%, though the cases that depend most on the k-mesh weren't among them. In 4 cases VASP, on the same structures, differed by up to 0.02 eV in the barrier (at most 8%) and up to 0.13 eV in the binding energy (29% of that one)."], "members": [{"member": "no defect", "note": "A trap lies on the path, out of which the atom has to climb about 1.8 eV in r²SCAN+rVV10, more than the barrier from above. In r²SCAN+rVV10 the cell's moment is 4 μB at the upper landing and 6 at the top, so the barrier assumes that the spin changes freely on the way.", "r²SCAN+rVV10": 0.92, "HSE06+rVV10": 1.04, "rev-vdW-DF2": 0.9, "RPBE": 0.93}, {"member": "one S vacancy in the upper face", "note": "In r²SCAN+rVV10 the cell's moment is 2 μB at the upper landing and 4 at the top, so the barrier assumes that the spin changes freely on the way.", "r²SCAN+rVV10": 1.79, "HSE06+rVV10": 2.07, "rev-vdW-DF2": 1.77, "RPBE": 1.82}, {"member": "two S vacancies, one in each face and as close as they can be", "note": "A trap lies on the path, out of which the atom has to climb about 1.0 eV in r²SCAN+rVV10, more than the barrier from above. In r²SCAN+rVV10 the opening holds the atom 2.2 eV more tightly than the perfect sheet does, so getting away costs more than passing. ", "r²SCAN+rVV10": 0.74, "HSE06+rVV10": 0.86, "rev-vdW-DF2": 0.62, "RPBE": 0.57}], "agreement": {"margin": 0.1, "all methods": {"on_each_member's_sign": {"agree": 3, "disagree": 0}, "on_each_pair's_order": {"agree": 3, "disagree": 0}}, "HSE06+rVV10 against r²SCAN+rVV10": {"on_each_member's_sign": {"agree": 3, "disagree": 0}, "on_each_pair's_order": {"agree": 3, "disagree": 0}, "mean_difference": 0.173, "mean_absolute_difference_as_percent_of_the_mean_size": 15.1, "mean_absolute_difference_in_changes_between_members_as_percent_of_their_mean_size": 15.2}, "rev-vdW-DF2 against r²SCAN+rVV10": {"on_each_member's_sign": {"agree": 3, "disagree": 0}, "on_each_pair's_order": {"agree": 3, "disagree": 0}, "mean_difference": -0.0533, "mean_absolute_difference_as_percent_of_the_mean_size": 4.6, "mean_absolute_difference_in_changes_between_members_as_percent_of_their_mean_size": 9.5}, "RPBE against r²SCAN+rVV10": {"on_each_member's_sign": {"agree": 3, "disagree": 0}, "on_each_pair's_order": {"agree": 3, "disagree": 0}, "mean_difference": -0.0433, "mean_absolute_difference_as_percent_of_the_mean_size": 6.1, "mean_absolute_difference_in_changes_between_members_as_percent_of_their_mean_size": 19.0}}}, {"quantity": "the atom's binding energy in the deepest minimum that was found at the opening with the sheet's atoms in their places, from the free atom (positive where it binds), in eV", "methods_and_checks": ["Plane-wave PAW DFT in our DFT code, on a neutral, free-standing sheet. r²SCAN+rVV10 (in TaS₂ and NbS₂, rev-vdW-DF2) relaxed the minima and paths, which the learned potential PET-MAD-S 1.6 proposed, and the other functionals are single points at its structures. The barriers are unchecked, as we found no measured one for a metal's passage through a known opening. Against related measurements, mostly on supported sheets or bulk crystals, r²SCAN+rVV10 missed two of our marks. Taking a top under the free atom's energy plus 0.3 eV as passable, it gave 4 of 5 reported outcomes (3 of them inferred with DFT's help), but not the only one that was blocked, Au at bilayer silica. For K on graphene it gave a binding 46% (0.46 eV) stronger, and a height just over 7% lower, than those on graphite, against marks of 25% and 7%. It met our marks on 6 bond lengths in graphene's holes (1.2% off on average; 4 are EXAFS fits of N-doped carbon powders) and on adatoms' sites and magnetism (5 of 6 right, but not Co's site). The search can miss a lower path or minimum. A second one, with other random starts and twice the effort, moved 5 of 58 random cases' barriers by over 0.1 eV: one down by 0.4 eV (53%), and four up by 8 to 14%. Another learned potential led DFT to a barrier over 0.1 eV lower in 2 of 27 (by 4 to 5%), and to such a deeper minimum in 1 of 28 (by 7% of its binding). Cells about twice as large moved 10 barriers by 0.05 eV on average (1.5% of their mean, but 45% of the smallest), and their binding energies by up to 7%, though the cases that depend most on the k-mesh weren't among them. In 4 cases VASP, on the same structures, differed by up to 0.02 eV in the barrier (at most 8%) and up to 0.13 eV in the binding energy (29% of that one)."], "members": [{"member": "no defect", "r²SCAN+rVV10": 3.39, "HSE06+rVV10": 2.5, "rev-vdW-DF2": 3.17, "RPBE": 2.57}, {"member": "one S vacancy in the upper face", "note": "In r²SCAN+rVV10 a minimum with an atom of the sheet out of its place lies 0.09 eV deeper.", "r²SCAN+rVV10": 4.24, "HSE06+rVV10": 3.73, "rev-vdW-DF2": 4.03, "RPBE": 3.22}, {"member": "two S vacancies, one in each face and as close as they can be", "note": "In r²SCAN+rVV10 a minimum with an atom of the sheet out of its place lies 0.29 eV deeper. ", "r²SCAN+rVV10": 4.59, "HSE06+rVV10": 4.06, "rev-vdW-DF2": 4.2, "RPBE": 3.45}], "agreement": {"margin": 0.1, "all methods": {"on_each_member's_sign": {"agree": 3, "disagree": 0}, "on_each_pair's_order": {"agree": 3, "disagree": 0}}, "HSE06+rVV10 against r²SCAN+rVV10": {"on_each_member's_sign": {"agree": 3, "disagree": 0}, "on_each_pair's_order": {"agree": 3, "disagree": 0}, "mean_difference": -0.643, "mean_absolute_difference_as_percent_of_the_mean_size": 15.8, "mean_absolute_difference_in_changes_between_members_as_percent_of_their_mean_size": 31.7}, "rev-vdW-DF2 against r²SCAN+rVV10": {"on_each_member's_sign": {"agree": 3, "disagree": 0}, "on_each_pair's_order": {"agree": 3, "disagree": 0}, "mean_difference": -0.273, "mean_absolute_difference_as_percent_of_the_mean_size": 6.7, "mean_absolute_difference_in_changes_between_members_as_percent_of_their_mean_size": 15.0}, "RPBE against r²SCAN+rVV10": {"on_each_member's_sign": {"agree": 3, "disagree": 0}, "on_each_pair's_order": {"agree": 3, "disagree": 0}, "mean_difference": -0.993, "mean_absolute_difference_as_percent_of_the_mean_size": 24.4, "mean_absolute_difference_in_changes_between_members_as_percent_of_their_mean_size": 26.7}}}]}